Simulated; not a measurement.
{"material": "amorphous As₁₈S₈₂", "family": "selector and phase-change alloys", "design": {"base": "S", "second": "As", "second_percent": 18, "third": null, "third_percent": 0, "fourth": null, "fourth_percent": 0}, "nominal_atomic_percent": {"As": 18.0, "S": 82.0}, "method": "One cell of this glass, which learned potentials quenched from the melt and DFT then relaxed. One cell's values scatter about the glass's. The melts were cooled under a load, which was chosen to bring six trial glasses near their measured densities. So fast a quench leaves more disorder than a real glass has, and the composition may really crystallise or unmix. VASP then calculated the cells in r²SCAN+rVV10 at one k-point, without spin. A cell counts as relaxed if no force is over 0.15 eV/Å. A learned potential proposes how the ions follow a strain or a field, and directions in which it slides are pinned. That can leave one cell's modulus a fifth too high. The moduli are Voigt's averages, an upper bound. Neighbours are counted within 0.4 Å of the sum of their covalent radii but not across four-membered rings, and their means are over the atoms. The mean bond length averages each kind of bond's median. The formation energy is from the elements' crystals and molecules, whose runs had their own cutoff and k-meshes, with no correction. The electrons' responses are plain r²SCAN's. The spectrum is of independent electrons on a finer mesh, with the empty bands raised by HSE06's shift. Tauc's line is fitted where α is 100,000 to 400,000 per cm. The index is at 1550 nm, from that spectrum alone. The index leaves out the defects' absorption, below the Tauc gap or under 0.25 eV in r²SCAN. A nearly gapless cell's index can be a fifth from the others'.", "check_against_measurements": {"summary": "Against measurements on chalcogenide films and glasses, this method's mean error, and its root-mean-square error in a change, were: density 3% low and 4% (32 cases, and 1 with no value); Young's modulus 14% low and 20% (32 cases); index 7% high and 11% (18 cases); dielectric constant κ 4% high and 24% (8 cases, and 2 with no value); Tauc gap 22% low and 29% (27 cases). Over amorphous materials of all sorts, they were 1% high and 2% for 50 bond lengths, and 1% high and 13% for 53 coordination numbers. Between like materials the Tauc gap did no better than predicting no change. There were too few cases to judge dielectric constant κ. No formation energy or thermal conductivity was compared.", "properties": {"density": {"bar": "met", "least_change_taken_as_resolved": "10%"}, "Young's modulus": {"bar": "missed, with an error in a change of 20%, against a bar of 13% and 44% for predicting no change", "least_change_taken_as_resolved": "22%"}, "refractive index": {"bar": "missed, with an error in a change of 11%, against a bar of 3.5% and 22% for predicting no change", "least_change_taken_as_resolved": "13%"}, "mean bond length": {"bar": "missed, with an error in a change of 2.7% among films, against a bar of 2% and 22% for predicting no change", "least_change_taken_as_resolved": "4%"}, "mean coordination number": {"bar": "missed, with an error in a change of 13% (15% among films), against a bar of 10% and 69% for predicting no change", "least_change_taken_as_resolved": "17%"}}, "failed": {"Tauc gap, between like materials": "an error in a change of 29%, against a bar of 9% and 24% for predicting no change"}}, "atoms_in_the_cell": {"As": 18, "S": 82}, "density_g_per_cm3": 2.39, "youngs_modulus_gpa": 9.447, "mean_coordination": 2.18, "mean_bond_length_angstrom": 2.164, "formation_energy_ev_per_atom": 0.017, "bulk_modulus_gpa": 8.366, "shear_modulus_gpa": 3.601, "failures": [], "structure_from_the_learned_potential": {"cubic_cell_side_angstrom": 13.776, "positions_angstrom": {"As": [[7.515, 0.901, 8.19], [2.631, 1.392, 11.477], [12.201, 1.164, 8.414], [12.851, 3.251, 3.882], [0.896, 9.948, 11.437], [2.557, 7.54, 7.939], [8.449, 11.912, 6.738], [3.365, 4.347, 3.221], [5.487, 13.288, 10.894], [7.49, 3.403, 13.246], [13.031, 6.381, 5.481], [5.981, 3.316, 6.943], [13.748, 9.722, 1.728], [3.226, 4.534, 8.925], [0.201, 0.084, 3.348], [2.095, 4.05, 6.12], [10.896, 7.046, 9.731], [6.118, 4.699, 10.682]], "S": [[12.453, 5.498, 11.894], [0.792, 5.408, 0.505], [10.685, 7.984, 1.708], [3.616, 8.661, 9.615], [8.718, 7.749, 5.366], [2.703, 13.214, 5.459], [12.677, 1.206, 0.45], [1.38, 5.854, 8.961], [12.726, 12.021, 3.985], [10.828, 2.989, 4.915], [11.442, 9.075, 10.548], [6.539, 2.55, 11.391], [8.856, 10.462, 3.641], [12.643, 4.866, 0.095], [12.508, 8.498, 4.744], [3.193, 10.044, 1.927], [0.69, 1.108, 8.762], [9.411, 7.51, 0.209], [7.747, 11.924, 4.518], [8.784, 9.191, 12.954], [7.73, 6.77, 8.266], [5.932, 1.086, 6.551], [9.937, 3.748, 10.823], [2.75, 12.517, 13.07], [0.271, 13.608, 1.112], [3.954, 0.741, 9.744], [4.337, 6.164, 7.69], [9.257, 0.246, 6.906], [12.787, 13.159, 7.044], [12.498, 8.213, 0.663], [11.974, 3.823, 10.83], [3.024, 8.068, 1.27], [1.504, 7.878, 12.117], [1.41, 13.253, 11.686], [13.367, 9.184, 9.763], [9.823, 0.205, 10.753], [4.893, 10.036, 3.051], [7.858, 8.644, 3.788], [10.254, 0.252, 2.421], [9.424, 12.069, 11.319], [9.682, 3.267, 12.841], [5.234, 2.867, 1.86], [0.062, 3.068, 5.926], [4.237, 10.464, 6.313], [6.279, 5.265, 4.03], [2.341, 13.066, 3.454], [6.865, 10.447, 9.903], [1.92, 2.894, 2.184], [10.465, 10.936, 6.282], [8.606, 7.37, 10.003], [8.105, 11.804, 1.02], [11.087, 7.759, 7.617], [7.284, 13.387, 13.774], [4.332, 11.656, 12.103], [1.954, 3.735, 0.311], [5.436, 13.615, 0.914], [4.31, 9.093, 4.812], [7.4, 4.338, 5.45], [12.571, 5.474, 3.493], [2.115, 5.713, 4.642], [6.684, 4.257, 2.267], [8.889, 1.767, 2.642], [7.933, 3.136, 8.112], [3.907, 4.978, 11.061], [3.336, 8.046, 13.028], [2.406, 10.288, 9.714], [5.686, 11.896, 9.078], [11.068, 5.966, 6.582], [3.568, 2.81, 4.858], [7.262, 10.076, 0.251], [7.435, 8.328, 6.977], [2.385, 11.395, 6.336], [0.506, 8.905, 3.795], [11.877, 0.188, 10.435], [10.891, 0.222, 0.455], [8.851, 10.931, 9.675], [5.638, 0.939, 2.612], [6.788, 5.501, 12.685], [12.029, 11.06, 2.352], [1.165, 2.543, 10.19], [9.936, 3.47, 3.13], [11.755, 11.518, 7.734]]}}, "structure_relaxed_by_dft": {"cubic_cell_side_angstrom": 14.032, "positions_angstrom": {"As": [[7.62, 0.777, 8.389], [2.751, 1.593, 11.73], [12.546, 1.469, 8.654], [13.017, 3.336, 3.861], [1.125, 10.049, 11.145], [3.005, 7.45, 7.97], [8.911, 12.206, 6.978], [3.359, 4.368, 3.162], [5.342, 13.469, 11.394], [7.645, 3.245, 13.501], [13.113, 6.567, 5.368], [6.005, 3.096, 6.924], [13.892, 10.202, 1.839], [3.496, 4.425, 8.957], [0.172, 0.16, 3.384], [2.086, 4.06, 6.084], [11.24, 7.186, 9.414], [6.49, 4.65, 10.868]], "S": [[12.591, 5.742, 11.99], [0.769, 5.698, 0.333], [10.926, 8.222, 1.64], [3.981, 8.647, 9.651], [7.844, 7.77, 5.928], [2.767, 13.558, 5.317], [12.715, 1.261, 0.548], [1.744, 5.865, 9.053], [12.912, 12.425, 4.152], [10.985, 3.072, 4.897], [11.916, 9.206, 10.217], [7.016, 2.482, 11.469], [9.205, 10.315, 4.249], [12.83, 5.319, 13.995], [12.644, 8.66, 4.565], [3.123, 10.238, 1.841], [0.797, 1.445, 8.947], [9.688, 7.636, 0.168], [8.538, 12.181, 4.712], [8.734, 9.253, 13.294], [7.64, 7.211, 8.999], [6.001, 0.824, 6.775], [10.152, 3.749, 11.2], [2.737, 13.124, 13.474], [0.102, 13.941, 1.146], [3.94, 0.608, 10.031], [4.688, 5.968, 7.685], [9.463, 0.357, 7.114], [13.126, 13.819, 7.169], [12.741, 8.676, 0.665], [12.173, 3.91, 11.15], [2.693, 8.337, 1.127], [1.637, 8.029, 12.036], [1.347, 13.903, 12.155], [13.864, 9.174, 9.499], [10.239, 0.354, 11.071], [4.77, 9.999, 3.027], [7.547, 9.034, 4.419], [10.352, 0.173, 2.483], [9.931, 12.474, 11.703], [9.893, 3.334, 13.231], [5.247, 2.616, 1.93], [13.999, 3.238, 5.921], [4.181, 10.752, 6.228], [6.487, 4.959, 4.025], [2.28, 13.318, 3.343], [7.237, 10.841, 10.614], [1.793, 3.094, 2.064], [11.041, 11.312, 6.736], [9.137, 7.637, 10.318], [8.347, 11.734, 1.356], [10.899, 7.97, 7.332], [7.519, 13.269, 0.254], [3.952, 11.909, 12.368], [1.853, 3.966, 0.211], [5.651, 13.553, 1.066], [4.047, 9.269, 4.835], [7.532, 3.942, 5.456], [12.808, 5.543, 3.393], [2.166, 5.73, 4.601], [6.8, 3.941, 2.272], [8.999, 1.675, 2.711], [7.785, 3.051, 8.354], [4.246, 4.833, 11.096], [3.313, 8.19, 13.195], [2.771, 10.258, 9.526], [5.897, 12.072, 9.67], [10.975, 6.296, 6.159], [3.475, 2.77, 4.758], [7.458, 10.02, 0.665], [7.213, 8.754, 7.72], [2.407, 11.806, 6.309], [0.443, 9.207, 3.802], [12.271, 0.389, 10.626], [10.972, 0.204, 0.527], [9.179, 11.312, 10.162], [5.695, 0.734, 2.699], [6.874, 5.326, 13.006], [12.112, 11.408, 2.607], [1.36, 2.826, 10.385], [10.045, 3.416, 3.112], [12.309, 12.13, 8.05]]}}, "run_times": ["melt and quench on a learned NEP in LAMMPS, and an anneal on PET-MAD-S 1.6, 6 runs (100 atoms): 1,095 to 1,455 s each on 4 vCPUs (AMD EPYC).", "r²SCAN+rVV10 relaxation in VASP, 6 runs (100 atoms): 422 to 1,596 s each on 16 vCPUs (AMD EPYC, Intel Xeon).", "r²SCAN response to a field in VASP, with no result: 66 s on 16 vCPUs (Intel Xeon).", "r²SCAN+rVV10 elastic constants in VASP, 6 runs (100 atoms): 971 to 1,699 s each on 16 vCPUs (AMD EPYC, Intel Xeon).", "HSE06 levels in VASP, 4 runs (100 atoms): 150 to 1,166 s each on 16 vCPUs (AMD EPYC, Intel Xeon).", "r²SCAN optical spectrum in VASP, 4 runs (100 atoms): 432 to 711 s each on 16 vCPUs (AMD EPYC).", "r²SCAN response to a field in VASP, 3 runs (100 atoms): 1,943 to 4,174 s each on 16 vCPUs (AMD EPYC, Intel Xeon).", "r²SCAN+rVV10 force constants in VASP, 2 runs (100 atoms): 482 to 685 s each on 16 vCPUs (AMD EPYC, Intel Xeon)."]}